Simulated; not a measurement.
{"formula": "CaFe3O(PO4)3", "space_group": "P2_1/m", "property": "lattice thermal conductivity", "of": {"temperature_K": 300}, "method": {"name": "the phonons' Boltzmann equation with three-phonon, four-phonon and isotope scattering but none by spins, and wave-like tunnelling between branches, on forces from r²SCAN+U", "program": "The DFT code, phono3py 4.13 and FourPhonon 1.3, with our own scripts for the force constants", "known_error": "In our test of r²SCAN near 300 K on 44 crystals that are bonded in three dimensions, it lay typically 13% above single crystals' measured values and 50% above polycrystals', and one in ten was off by a factor of 2. None of those was a metal or a magnet, or held hydrogen."}, "notes": ["The conductivity is a mean over directions, for the perfect lattice as it is at 0 K, whether or not that survives to this temperature.", "The force constants were fitted to the forces in 70 randomly displaced supercells, with Born charges found by perturbation theory with PBEsol+U, on the crystal as relaxed in that, with a U of 3.5 eV on Fe.", "The forces are those of the ferrimagnetic state that was calculated, at 0 K. Heat that the spins carry is left out, and so is their scattering of phonons. That scattering would lower the lattice's part, above all where the spins are disordered. In our test at 300 K, MnF₂, MnO and MnTe, and NiO and Fe₂O₃ with a U, came out at 0.7 to 1.4 times their measured conductivities, but Cr₂O₃ at 3.4 times.", "The strongest bonds set the cubic forces' share, which says little of a loosely held atom.", "The carriers' medians are weighted by the heat that each mode carries, and that of the free path needn't be the product of the other two. These medians follow whichever modes still carry the heat, so more scattering can raise them.", "Branches are counted from the lowest at each wavevector.", "The phonons' mesh has 105 wavevectors, and a listed mode's share of the heat is that of all its equivalent wavevectors together. The modes nearest Γ also stand for the longer waves that the mesh misses, so their shares, and those of the lowest frequencies, depend on the mesh. The four-phonon rates are sampled at random, so the lifetime and share of a mode that is scattered mostly that way can be far off.", "Tunnelling between branches is in the conductivity, and is left out of the shares of the heat and of the medians.", "An element's sites are numbered in the order in which the structure lists them.", "The heat capacity and the diffusivity too are the vibrations' alone.", "Wavevectors q are in the reciprocal axes of the conventional cell.", "The remaining notes are on the crystal's structure and ground state.", "In our tests on oxides, the gap in r²SCAN with a U missed measured ones by 0.5 eV on average, and was about as often too wide as too narrow.", "r²SCAN+U can choose the wrong magnetic order, or give one to a crystal that really has none."], "caution": "Some of these results are doubtful; see the notes after them.", "values": {"conductivity_W_per_m_K": 2.7, "conductivity_by_axis_W_per_m_K": null, "isotopically_pure_conductivity_W_per_m_K": 2.7, "conductivity_in_100_nm_grains_W_per_m_K": 2.2, "frequency_below_which_heat_is_carried_in_100_nm_grains_cm-1": {"50%": 74, "90%": 223}, "percent_of_heat_by_the_lowest_three_branches_in_100_nm_grains": 53, "lattice_thermal_diffusivity_mm2_per_s": 1.2, "isochoric_heat_capacity_MJ_per_m3_K": 2.32, "heat_carriers": {"median_free_path_nm": 17, "median_speed_km_per_s": 3.0, "median_lifetime_ps": 5.7, "percent_of_heat_capacity_that_carries_half_the_heat": 0.75}, "frequency_below_which_heat_is_carried_cm-1": {"50%": 63, "90%": 191}, "percent_of_heat_by_frequency_cm-1": {"0 to 50": 38, "50 to 100": 36, "100 to 150": 11, "150 to 200": 6, "200 to 250": 3, "250 to 300": 2, "over 300": 5}, "percent_of_heat_by_branch": {"1": 23, "2": 29, "3": 9, "4": 6, "5": 4, "6": 2, "7 to 120": 26}, "modes_that_carry_the_most_heat": [{"branch": 2, "at": "q = (1/5, 0, 0)", "equivalent_wavevectors": 2, "frequency_cm-1": 35, "speed_km_per_s": 3.8, "lifetime_ps": 34, "percent_of_heat": 6.5}, {"branch": 3, "at": "q = (0, 1/7, 0)", "equivalent_wavevectors": 2, "frequency_cm-1": 63, "speed_km_per_s": 7.8, "lifetime_ps": 7.4, "percent_of_heat": 4.7}, {"branch": 2, "at": "q = (0, 1/7, 0)", "equivalent_wavevectors": 2, "frequency_cm-1": 30, "speed_km_per_s": 3.9, "lifetime_ps": 27, "percent_of_heat": 4.4}, {"branch": 1, "at": "q = (0, 1/7, 1/3)", "equivalent_wavevectors": 4, "frequency_cm-1": 47, "speed_km_per_s": 3.6, "lifetime_ps": 11, "percent_of_heat": 4.0}, {"branch": 2, "at": "q = (0, 0, 1/3)", "equivalent_wavevectors": 2, "frequency_cm-1": 36, "speed_km_per_s": 3.0, "lifetime_ps": 22, "percent_of_heat": 3.8}, {"branch": 1, "at": "q = (1/5, 0, 0)", "equivalent_wavevectors": 2, "frequency_cm-1": 31, "speed_km_per_s": 3.3, "lifetime_ps": 25, "percent_of_heat": 3.7}, {"branch": 2, "at": "q = (1/5, 1/7, 0)", "equivalent_wavevectors": 4, "frequency_cm-1": 44, "speed_km_per_s": 3.4, "lifetime_ps": 13, "percent_of_heat": 3.4}, {"branch": 3, "at": "q = (1/5, 0, 0)", "equivalent_wavevectors": 2, "frequency_cm-1": 49, "speed_km_per_s": 4.1, "lifetime_ps": 12, "percent_of_heat": 2.7}], "heat_capacity_weighted_anharmonic_linewidth_percent_of_frequency": 2.6, "cubic_forces_at_classical_thermal_displacements_percent_of_harmonic": 14, "four_phonon_percent_of_heat_carrying_phonons_scattering": 20, "tunnelling_percent_of_conductivity": 21}, "structure": {"cell": {"a": 7.563, "b": 6.343, "c": 10.166, "beta": 99.98}, "sites": [["Ca", "2e", 0.3407, 0.25, 0.8043], ["Fe", "2a", 0, 0, 0], ["Fe", "2e", 0.3504, 0.25, 0.2016], ["Fe", "2e", 0.7862, 0.25, 0.436], ["P", "2e", 0.217, 0.25, 0.4895], ["P", "2e", 0.6824, 0.25, 0.1124], ["P", "2e", 0.7359, 0.25, 0.7613], ["O", "2e", 0.0257, 0.25, 0.4085], ["O", "2e", 0.1236, 0.25, 0.093], ["O", "2e", 0.3502, 0.25, 0.3938], ["O", "2e", 0.4928, 0.25, 0.0306], ["O", "2e", 0.6387, 0.25, 0.2562], ["O", "2e", 0.7874, 0.25, 0.6238], ["O", "2e", 0.9132, 0.25, 0.8669], ["O", "4f", 0.211, 0.549, 0.9055], ["O", "4f", 0.2479, 0.0606, 0.5865], ["O", "4f", 0.3797, 0.5616, 0.213]], "relaxed_in": "r²SCAN+U (U = 2.5 eV on Fe)", "starting_structure": "a measured one from the Crystallography Open Database"}, "ground_state": {"method": "r²SCAN+U", "program": "dft", "energy_above_hull_meV_per_atom": 0, "magnetic_order": "ferrimagnetic", "kind_of_order_is_decided_in_this_method": false}, "notes_on_the_results": {"notes": ["The values by direction aren't settled, since the mesh of phonons is too coarse for them.", "The conductivity would be 26% higher without four-phonon scattering, and 1% lower in the relaxation-time approximation.", "Our own correction for the longest sound waves, which phono3py's mesh samples poorly, gives 14% of the conductivity.", "The grains' walls are taken to scatter every phonon. The conductivity in grains includes 0.57 W/(m K) of tunnelling, which was calculated again with the walls' scattering added to the modes' widths.", "Tunnelling isn't calculated again for the mean values without four-phonon scattering and with one isotope of each element, but is held at 0.56 W/(m K).", "By the fitted force constants, the lowest optical mode at Γ is 62 cm⁻¹, with 94% of its kinetic energy on O (41% on O9 and 36% on O1); and the lowest mode of the waves that double the cell, at q = (0, 0, 1/2), is 36 cm⁻¹, moving the atoms mostly along b, with 60% of its kinetic energy on O (17% on O9 and 13% on O1) and 24% on Fe (13% on Fe1 and 11% on Fe2). Under 40 cm⁻¹ the fit can be off by tens of cm⁻¹, and can hide a weak instability. A mode can be low because its atoms are heavy, so these shares needn't show which atom is held most loosely.", "A separate calculation of its harmonic spectrum, by frozen waves, found no imaginary mode at its own wavevectors.", "The remaining notes are on the crystal's structure and ground state.", "The magnetic order is undecided, since the lowest states are too close to rank with confidence."]}, "run_times": {"this_property": ["Drawing of randomly displaced supercells: 6 s on 4 vCPUs (AMD EPYC).", "r²SCAN+U single point, 74 runs (spin-polarised): from 18 s (120 atoms, 2 k-points) to 2.8 min (200 atoms, 6 k-points) on 16 vCPUs (AMD EPYC), summing to 70 min.", "PBEsol+U single point (40 atoms, 18 k-points, spin-polarised): 33 s on 4 vCPUs (AMD EPYC).", "PBEsol+U single point (40 atoms, 80 k-points, spin-polarised): 25 s on 16 vCPUs (AMD EPYC).", "PBEsol+U relaxation (40 atoms, 18 k-points, spin-polarised, 6 steps): 21 s on 16 vCPUs (AMD EPYC).", "PBEsol+U single point with band energies, 5 runs (40 atoms, 80 k-points, spin-polarised): from 30 s (bands at 10 k-points) to 72 s (bands at 72 k-points) on 16 vCPUs (AMD EPYC), summing to 3.9 min.", "PBEsol+U DFPT permittivity and Born charges with their ground state (40 atoms, 36 k-points, further k-points of its own for the field's response, spin-polarised): 3.4 min on 16 vCPUs (AMD EPYC).", "phono3py and FourPhonon, phonon Boltzmann transport with three-phonon scattering and randomly sampled four-phonon processes, after a fit of force constants to given forces (40 atoms, 105 three-phonon q-points): 18 min on 16 vCPUs (AMD EPYC).", "Together these used 26 vCPU-hours."]}}